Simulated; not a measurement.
{"formula": "Lu2TiO5", "space_group": "Pnma", "property": "effective masses", "method": {"name": "r²SCAN without spin–orbit coupling or phonons, as the bare bands' conductivity masses, averaged over each edge's carriers at 300 K", "program": "The DFT code and BoltzTraP2 26.3.1", "known_error": "In our tests against HSE06 with spin–orbit coupling, r²SCAN's mean masses were 8% off for the electrons of 12 semiconductors and 13% off for the holes of nine, which were mostly too light."}, "notes": ["A carrier's mass is the harmonic mean over directions.", "The distance to the next band is the least at one k-point, among the states within 0.1 eV of the edge.", "r²SCAN puts lutetium's filled 4f level too high, so it may form the valence top here or mix into it, where a real crystal's doesn't.", "Values are capped at 50 mₑ. A heavier mass is only rough, and the interpolation's noise can make it far too light.", "Coordinates of k are in the reciprocal axes of the conventional cell.", "The remaining notes are on the crystal's structure and ground state.", "In a wide-gap oxide of Ti, V, Nb, Ta, Mo or W, the gap in r²SCAN is typically 0 to 15% below the measured edge of absorption, by our tests."], "caution": "The crystal's structure or ground state is in some doubt; see the notes after the results.", "values": {"electron_mass_mₑ": 2.5, "electron_masses_by_direction_mₑ": {"along b": 0.89, "along a": 11, "along c": "over 50"}, "electron_density_of_states_mass_mₑ": 6.1, "effective_density_of_conduction_states_at_300_K_per_cm3": 3.7e+20, "conduction_bottom_at": "zone-boundary point k = (0.5, 0, 0)", "distance_to_the_next_conduction_band_eV": 0.0, "hole_mass_mₑ": 2.0, "hole_masses_by_direction_mₑ": {"along a": 0.94, "along b": 3.8, "along c": 7.4}, "hole_density_of_states_mass_mₑ": 3.0, "effective_density_of_valence_states_at_300_K_per_cm3": 1.3e+20, "valence_top_at": "Γ", "distance_to_the_next_valence_band_eV": 0.0}, "structure": {"cell": {"a": 7.251, "b": 3.573, "c": 15.155}, "sites": [["Lu", "4c", 0.0883, 0.25, 0.0895], ["Lu", "4c", 0.1444, 0.25, 0.7342], ["Ti", "4c", 0.1236, 0.25, 0.426], ["O", "4c", 0.2808, 0.25, 0.3292], ["O", "4c", 0.3472, 0.25, 0.5019], ["O", "4c", 0.3919, 0.25, 0.1493], ["O", "4c", 0.4216, 0.25, 0.9537], ["O", "4c", 0.4146, 0.25, 0.679]], "relaxed_in": "r²SCAN", "starting_structure": "a calculated one from the Materials Project"}, "ground_state": {"method": "r²SCAN", "program": "dft", "energy_above_hull_meV_per_atom": 15, "magnetic_order": "none"}, "notes_on_the_results": {"notes": ["Electrons, whose edge lies at the zone-boundary point k = (0.5, 0, 0): 0.89 mₑ along b, 10.6 along a and 510 along c, with a harmonic mean of 2.46. Their density-of-states mass, with all bands and valleys, is 6.06 mₑ. Two bands meet at the edge, to within 5 meV.", "The remaining notes are on the crystal's structure and ground state.", "The crystal lies 15 meV per atom above another structure of this formula, one from the Materials Project in space group Pnma too but with its atoms arranged differently."]}, "run_times": {"this_property": ["r²SCAN single point with band energies, 6 runs (32 atoms, 30 k-points): from 11 s (bands at 14 k-points) to 1.7 min (bands at 320 k-points) on 16 vCPUs (AMD EPYC), summing to 5.4 min.", "r²SCAN single point with band energies (32 atoms, 30 k-points, bands at 1 k-point): 17 s on 4 vCPUs (AMD EPYC).", "BoltzTraP2, band interpolation and Boltzmann transport (32 atoms, 15 bands, 441 irreducible k-points): 12 s on 4 vCPUs (Intel Xeon).", "Together these used 89 vCPU-minutes."]}}